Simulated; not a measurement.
{"step": "PF* → F* + P*", "face": "tetragonal MoSi₂(110)", "about": "Part of a network of reactions for the thermal atomic layer deposition of MoSi2 on itself. The slab was cut from the crystal at rev-vdW-DF2's lattice (a = 3.215, c = 7.867 Å), and is 6.8 Å thick, with its lowest 50% of atoms held and Mo and Si outermost. In rev-vdW-DF2 its surface energy is 8% above that of the lowest face that was tried, (112), at chemical potentials midway between those of the film's equilibria with its two neighbouring solids. In rev-vdW-DF2's tests of this slab with Cl, CO and an adatom, a finer k-mesh than the energies' moved an energy of adsorption by up to 0.005 eV (0.2%), a wider cell (where the site was the same) by 0.007 eV (0.3%), and more held layers by 0.04 eV (2.1%), where the percentages are of those energies' mean size. The film is taken to be this form of the crystal, though it may grow in another, or be amorphous.", "method": "Plane-wave PAW DFT in our DFT code. rev-vdW-DF2 made the structures and vibrations, from starts that learned potentials proposed, and r²SCAN+rVV10, optB88-vdW and RPBE are single points on those structures. optB88-vdW is close kin to rev-vdW-DF2, so their agreement shows little, and RPBE has no dispersion, so it binds large fragments too weakly. A star marks what is adsorbed. Each fragment is alone in its cell on a clean face, where a film that grows is crowded and rough. Energies are electronic, with no zero-point energy unless they say so. The slab is Mo28Si56, with its lowest 42 atoms held, in a cell of 1.25 nm² by 22.5 Å, with a dipole correction. Its k-mesh is 2×2 shifted for structures and 3×3 for energies, which are extrapolated from a Gaussian smearing of 0.2 eV. Each energy had a search for lower electronic states. rev-vdW-DF2's also tested for a magnet, and the other methods have spin only where it found one. Wavenumbers are with the slab held still, so by the reduced mass the stretch of a bond to one of its atoms is too low, by up to about half where that atom is much the lighter. Reactants and products are each at their lowest found, and apart, from runs that aren't among those timed here. Atoms count as bonded within 1.22 times the sum of their covalent radii plus 0.1 Å, and hollows of different stacking aren't told apart.", "search": "The learned potential PET-MAD began 18 scans and 40 guesses with the bonds half made, and refined the lowest, which it also tried at 24 other places. Another learned potential climbed from 32 copies of the lowest tops. DFT tried 4 of the lowest paths, and a lower one may exist. Moves between sites and conformers are taken to be faster than the step. One calculator jumped between all these structures, which is the likely cause of any warning on its trajectory's energy.", "known_errors": ["Against 15 barriers of small molecules on Ru, Rh, Ir and NiAl, derived from measurements (three are those of functionals that match molecular beams, one of them RPBE), the mean absolute error was 0.41 eV (46% of the mean size) in rev-vdW-DF2, 0.50 (55%) in r²SCAN+rVV10, 0.35 (39%) in optB88-vdW and 0.16 (18%) in RPBE. On average rev-vdW-DF2 put the 7 from the gas 0.56 eV (77%) too low, the 5 splittings on the surface 0.29 eV (31%) too low and the 3 recombinations 0.28 eV (22%) too high. In rev-vdW-DF2, 29 differences between them of over 0.2 eV (0.87 on average) were 58% off, and 86% had the right sign. So rev-vdW-DF2 missed our pass mark (0.2 eV and 25%, with differences under 50% off and 85% right in sign). RPBE met it. Trends between faces are barely tested. No measured case had a halogen, a precursor or a large ligand, or was on Mo or a silicide.", "A random 162 steps were searched again on PET-MAD alone, about three times as hard and from another seed. In rev-vdW-DF2 its top was over 0.1 eV lower (about 14% of a typical barrier) in 24, and that much higher in 11. Only 10 of the lower ones were converged saddles that lead to the products, and those were at most 0.5 eV lower.", "As a test of the program alone, VASP made r²SCAN+rVV10 single points on the same structures for 1099 steps of smaller fragments without spin. Its barriers differed from our DFT code's by a mean 0.004 eV (0.6% of their mean size), and by at most 0.03."], "outcome": "The top is a saddle that was converged on DFT's forces, with a negative curvature along its mode. DFT relaxations from its two sides gave the structures before and after it. Those could stop at 0.05 eV/Å, so either may be a shelf and no true minimum. The saddle's mode hardly changes the reacting F–P distance, so it's mainly another motion, such as a turn, a slide or an approach to the slab.", "top_above_the_reactants_eV": {"rev-vdW-DF2": 0.18, "r²SCAN+rVV10": 0.24, "optB88-vdW": 0.15, "RPBE": 0.18, "range": "0.09 eV, 48% of their mean size (0.09 eV without RPBE)"}, "reaction_energy_eV": {"rev-vdW-DF2": -1.35, "r²SCAN+rVV10": -1.42, "optB88-vdW": -1.42, "RPBE": -1.29, "range": "0.13 eV, 9% of their mean size (0.07 eV without RPBE)", "signs": "agree"}, "rates": {"about": "By transition-state theory, at kT/h over the highest in free energy of the top and the two sides, with no tunnelling, diffusion or count of equivalent paths. Where two fragments meet, a constant is per site, and is to be multiplied by both coverages. The adsorbate's atoms vibrate harmonically on a rigid slab, with imaginary modes and those under 50 cm⁻¹ raised to that, which understates the entropy of what is loosely bound.", "°C": [200, 300, 400], "forward": {"rev-vdW-DF2_zero_point_change_to_the_top_eV": -0.01, "rev-vdW-DF2_prefactor_over_the_top_at_300_°C_per_s": "1.8e+12", "log10_rate_constant_per_s": {"rev-vdW-DF2": [10.4, 10.8, 11.0], "r²SCAN+rVV10": [9.8, 10.3, 10.6], "optB88-vdW": [10.8, 11.1, 11.3], "RPBE": [10.5, 10.8, 11.0], "range": [1.0, 0.8, 0.7], "range_without_RPBE": [1.0, 0.8, 0.7]}}, "backward": {"rev-vdW-DF2_zero_point_change_to_the_top_eV": -0.01, "rev-vdW-DF2_prefactor_over_the_top_at_300_°C_per_s": "4.2e+12", "log10_rate_constant_per_s": {"rev-vdW-DF2": [-3.7, -0.8, 1.2], "r²SCAN+rVV10": [-5.0, -1.9, 0.2], "optB88-vdW": [-4.0, -1.1, 0.9], "RPBE": [-3.0, -0.3, 1.7], "range": [2.0, 1.6, 1.5], "range_without_RPBE": [1.3, 1.1, 1.0]}}}, "in_rev-vdW-DF2": {"apart": {"PF*": "P to 2 Mo and 2 Si", "F*": "F to 1 Mo", "P*": "P to 2 Mo and 2 Si"}, "along_the_path": {"before": {"eV_against_the_top_on_the_structures_mesh": -0.17, "parting_F1–P2_Å": 1.65, "bonded": "P to 2 Mo and 2 Si"}, "top": {"eV_against_the_top_on_the_structures_mesh": 0.0, "parting_F1–P2_Å": 1.72, "bonded": "P to 1 Mo and 2 Si"}, "after": {"eV_against_the_top_on_the_structures_mesh": -1.04, "parting_F1–P2_Å": 3.06, "bonded": "F to 1 Mo; P to 2 Mo and 2 Si"}}, "at_the_top": {"bonds_to_the_slab_Å": {"P2–Si(s)": [2.24, 2.3], "P2–Mo(s)": [2.6]}, "own_bonds_Å": {"F1–P2": 1.72}, "bader_charge_e": -0.98, "bader_charges_e": {"F1": -0.77, "P2": -0.2}, "work_function_eV": {"clean": 4.45, "with_it": 4.81}, "d_band_centre_of_the_bonded_atoms_when_clean_eV": -0.11, "largest_move_of_a_slab_atom_Å": 0.22, "wavenumbers_cm-1": "95i 65 134 292 326 520", "structure_Å": "F1 0.00 0.00 2.76; P2 -1.35 -0.23 1.72; Si(s) -2.26 1.11 0.08; Si(s) -1.29 -1.74 0.07; Mo(s) 0.41 0.49 -0.06"}}, "run_times": ["a search for a fragment's poses with the learned potential PET-MAD (86 atoms): 179 s on 16 vCPUs (Intel Xeon).", "a search for a step's saddles with the learned potential PET-MAD (86 atoms): 587 s on 16 vCPUs (Intel Xeon).", "rev-vdW-DF2 search for a saddle and its ends in our DFT code, with the learned potential PET-MAD choosing the steps, 2 runs (86 atoms): 596 to 649 s each on 16 vCPUs (AMD EPYC).", "rev-vdW-DF2 relaxation of a slab in our DFT code (84 atoms): 23 s on 16 vCPUs (AMD EPYC).", "rev-vdW-DF2 single point on a slab in our DFT code, with a search for lower electronic states, 3 runs (84 to 86 atoms): 35 to 674 s each on 16 vCPUs (AMD EPYC, Intel Xeon).", "r²SCAN+rVV10 single point on a slab in our DFT code, with a search for lower electronic states, 2 runs (84 to 86 atoms): 181 to 251 s each on 16 vCPUs (AMD EPYC, Intel Xeon).", "optB88-vdW single point on a slab in our DFT code, with a search for lower electronic states, 2 runs (84 to 86 atoms): 29 to 63 s each on 16 vCPUs (AMD EPYC, Intel Xeon).", "RPBE single point on a slab in our DFT code, with a search for lower electronic states, 2 runs (84 to 86 atoms): 80 to 101 s each on 16 vCPUs (Intel Xeon).", "searches for saddles and their ends with a learned potential, and not DFT (86 atoms): 13 s on one shared H100.", "rev-vdW-DF2 force constants of an adsorbate by finite differences in our DFT code (86 atoms): 451 s on 16 vCPUs (Intel Xeon)."]}